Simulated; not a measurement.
{"formula": "TlPdH2Cl8", "space_group": "P-1", "property": "effective masses", "method": {"name": "r²SCAN+rVV10 without spin–orbit coupling or phonons, as the bare bands' conductivity masses, averaged over each edge's carriers at 300 K", "program": "The DFT code and BoltzTraP2 26.3.1"}, "notes": ["A carrier's mass is the harmonic mean over directions.", "The distance to the next band is the least at one k-point, among the states within 0.1 eV of the edge.", "Spin–orbit coupling on its heavy atoms can change the masses markedly.", "The moments are held in their order, which a real crystal may have lost at 300 K. Another order, even of nearly the same energy, can halve or double a heavy mass.", "Values are capped at 50 mₑ. A heavier mass is only rough, and the interpolation's noise can make it far too light.", "The remaining notes are on the crystal's structure and ground state.", "Without a U, the gap in r²SCAN+rVV10 of a compound with moments on an open d shell can be several times too narrow.", "r²SCAN+rVV10 can choose the wrong magnetic order, or give one to a crystal that really has none."], "caution": "Some of these results are doubtful; see the notes after them.", "structure": {"cell": {"a": 5.972, "b": 6.365, "c": 7.259, "alpha": 93.87, "beta": 90.64, "gamma": 92.17}, "sites": [["Tl", "1a", 0, 0, 0], ["Pd", "1b", 0, 0, 0.5], ["H", "2i", 0.2515, 0.6792, 0.2169], ["Cl", "2i", 0.2309, 0.1848, 0.2569], ["Cl", "2i", 0.2275, 0.7109, 0.4678], ["Cl", "2i", 0.2401, 0.1505, 0.7367], ["Cl", "2i", 0.2678, 0.6631, 0.0249]], "relaxed_in": "r²SCAN+rVV10", "starting_structure": "a calculated one from the Alexandria database"}, "values": {"electron_mass_mₑ": 9.7, "electron_masses_by_direction_mₑ": {"at 7° from the normal to the ab plane": 5.7, "at 6° from [1−10]": 8.1, "at 5° from [110]": "over 50"}, "electron_density_of_states_mass_mₑ": 9.6, "effective_density_of_conduction_states_at_300_K_per_cm3": 7.5e+20, "distance_to_the_next_conduction_band_of_its_spin_eV": 0.0, "hole_mass_mₑ": "over 50", "hole_masses_by_direction_mₑ": {"at 5° from [110]": 31, "at 8° from [1−10]": "over 50", "normal to the ab plane": "over 50"}, "hole_density_of_states_mass_mₑ": 17, "effective_density_of_valence_states_at_300_K_per_cm3": 1.8e+21, "distance_to_the_next_valence_band_of_its_spin_eV": 0.49}, "ground_state": {"method": "r²SCAN+rVV10", "program": "dft", "energy_above_hull_meV_per_atom": 34, "magnetic_order": "antiferromagnetic"}, "notes_on_the_results": {"notes": ["Electrons: 5.69 mₑ at 7° from the normal to the ab plane, 8.12 at 6° from [1−10] and 110 at 5° from [110], with a harmonic mean of 9.73. Their density-of-states mass, with all bands and valleys, is 9.62 mₑ. At the edge's own wavevector, the next band of its spin lies 0.13 eV higher. Among the states within 0.1 eV of the edge, that vertical distance falls to zero.", "Holes: 31.3 mₑ at 5° from [110], 120 at 8° from [1−10] and 250 normal to the ab plane, with a harmonic mean of 68. Their density-of-states mass, with all bands and valleys, is 17.5 mₑ. At the edge's own wavevector, the next band of its spin lies 0.84 eV lower. Among the states within 0.1 eV of the edge, that vertical distance falls to about 0.49 eV.", "The gap of these bands, 1.02 eV, is well under HSE06's, 2.12, so their edges may be other states than the real ones, or have other shapes.", "The magnetic cell is twice as large as the crystal's primitive cell. That folds the bands, so the next band can be the same one, brought from another wavevector."], "on_the_method": {"known_error": "We have no test on magnets or on bands as narrow as its electrons' and holes', whose masses depend strongly on the functional, and whose real carriers often hop as small polarons."}}, "run_times": {"this_property": ["r²SCAN+rVV10 single point with band energies, 6 runs (24 atoms, 72 k-points, spin-polarised): from 36 s (bands at 103 k-points) to 4.5 min (bands at 320 k-points) on 16 vCPUs, summing to 9.9 min.", "BoltzTraP2, band interpolation and Boltzmann transport (24 atoms, 8 bands, 414 irreducible k-points): 3 s on 4 vCPUs (AMD EPYC).", "Together these used 2.6 vCPU-hours."]}}